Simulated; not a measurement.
{"formula": "BaVO3", "space_group": "Cm", "property": "band gap and magnetic moments under pressure", "method": {"name": "r²SCAN+U (U = 1 eV on V), from cells of slightly less and more volume with the shape and atoms relaxed, at 0 K", "program": "dft", "known_error": "In our tests of r²SCAN on nine mostly stiff crystals without moments, the gap's dE/d ln V was on average 1.0 eV from the measured one and its dE/dP 7 meV per GPa, though a soft crystal's error per GPa can be many times that, and those tests say nothing of a magnet's slopes."}, "notes": ["The remaining notes are on the crystal's structure and ground state.", "In our tests on oxides, the gap in r²SCAN with a U missed measured ones by 0.5 eV on average, and was about as often too wide as too narrow.", "r²SCAN+U can choose the wrong magnetic order, or give one to a crystal that really has none.", "With a U, an order of the d orbitals can distort a crystal far more than it really does."], "caution": "Some of these results are doubtful; see the notes after them.", "structure": {"cell": {"a": 9.946, "b": 5.745, "c": 7.747, "beta": 115.17}, "sites": [["Ba", "2a", 0, 0, 0], ["Ba", "2a", 0.2133, 0, 0.6454], ["Ba", "2a", 0.4271, 0, 0.2855], ["V", "2a", 0.592, 0, 0.7789], ["V", "2a", 0.7177, 0, 0.1478], ["V", "2a", 0.8348, 0, 0.5066], ["O", "2a", 0.5109, 0, 0.9747], ["O", "2a", 0.708, 0, 0.6518], ["O", "2a", 0.9195, 0, 0.3087], ["O", "4b", 0.1935, 0.2779, 0.3125], ["O", "4b", 0.232, 0.2756, 0.9778], ["O", "4b", 0.4596, 0.2487, 0.6441]], "relaxed_in": "r²SCAN+U (U = 1 eV on V)", "starting_structure": "a guess, made by putting other elements into another crystal's structure, and relaxing or resizing it with learned potentials"}, "values": {"gap_slope_with_pressure_meV_per_GPa": -40.3, "gap_slope_with_log_volume_eV": 4.66, "least_direct_gap_slope_with_log_volume_eV": null, "log_moment_slope_with_log_volume": 0.28, "hydrostatic_bulk_modulus_GPa": 116}, "ground_state": {"method": "r²SCAN+U", "program": "dft", "energy_above_hull_meV_per_atom": 67, "band_gap_eV": 0.38, "magnetic_order": "ferromagnetic"}, "notes_on_the_results": {"notes": ["With 1% less and more volume (steps of 0.01 in ln V), and the shape and atoms relaxed, in the same magnetic order, the pressure changes by +1.18 and −1.13 GPa, which is a bulk modulus of 116 GPa. Each 1% of volume changes a by 0.35%, b by 0.34% and c by 0.30%, and the angles too.", "The r²SCAN+U gap changes by −46 meV when squeezed and by +47 meV when stretched, so dE/d ln V is 4.66 eV and dE/dP is −40.3 meV per GPa.", "The least direct gap changes by −16 meV when squeezed and by +22 meV when stretched. Those make no single slope. The squeezed side alone gives a dE/d ln V of 1.56 eV and the stretched side 2.21, and neither counts as a result.", "The integral of the spin density's size, which is 0.23 μB per atom, changes by −0.32% when squeezed and by +0.25% when stretched, so d ln m/d ln V is 0.28. The net moment doesn't change.", "The remaining notes are on the crystal's structure and ground state.", "The crystal's relaxation began in space group R-3m with 15 atoms in the primitive cell, and didn't keep that symmetry.", "The lowest calculated mixture of competing phases rests on the fitted energy of V, with which that metal's compounds are usually off by 0.1 eV for each of its atoms, and seldom by over 0.3. Alloys and other metal-rich compounds of V are left out in r²SCAN+U, and one of them might lower the mixture."]}, "run_times": {"this_property": ["r²SCAN+U relaxation in a fixed cell, 7 runs (15 atoms, 192 k-points, spin-polarised): from 26 s (1 step) to 1.8 min (9 steps) on 16 vCPUs (AMD EPYC), summing to 8.8 min.", "r²SCAN+U single point with band energies, 3 runs (15 atoms, 192 k-points, bands at 53 k-points, spin-polarised): 26 to 31 s each on 16 vCPUs (AMD EPYC), summing to 86 s.", "Together these used 2.7 vCPU-hours."]}}